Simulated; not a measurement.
{"material": "amorphous SiO₂/largely crystalline HfO₂ with an oxide layer of 50% Pm and 50% Sm, at 10.9×10¹⁴ cations/cm²", "family": "thinner and thicker dipole layers between amorphous silica and largely crystalline hafnia", "design": {"dopant": "Pm", "codopant": "Sm", "share": 50, "cations": 12}, "added_cations_1e14_per_cm2": {"Pm": 5.44, "Sm": 5.44}, "method": "Learned potentials made this structure. NEP89 quenched the two films, and PET-MAD relaxed them, and then, with every mass set to 25 u, melted the middle of the stack at 5000 K, held it at 3200 K for 4.5 ps, cooled it to 1400 K in 9 ps and then to 100 K, and relaxed it. r²SCAN in our DFT code at 500 eV (PAW, Γ point, dipole correction) then relaxed it for up to 12 steps, towards 0.12 eV/Å. Atoms tagged 0 stayed where the potentials put them, and those tagged 2 moved as one body. The undoped stacks' and crystalline oxides' values were calculated beforehand in our DFT code, with the same PAW files. A threshold shift is the vacuum step of a blank, which is the same stack with a layer of HfO₂, less this stack's. The learned potential is poor for open 4f shells, so it melted La in place of Pm, and only the DFT relaxation tells the two apart. There Pm is trivalent, with its 4f electrons held in the core, so their levels are left out of the gap. The learned potential is poor for open 4f shells, so it melted Y in place of Sm, and only the DFT relaxation tells the two apart. There Sm is trivalent, with its 4f electrons held in the core, so their levels are left out of the gap. The blank's layer has as many cations as this one. What HSE06 adds to the blank is taken from a blank with eight. No cell was tested for whether bonds still join the silica to the hafnia.", "check_against_measurements": "At this dose the method failed its check. With La, Al and Y, mean shifts from the blank were 0.37 V off, where predicting no shift gives 0.29, though the three came out in the measured order. From the stack with no layer, which wasn't the check's zero, they were 0.20 V off. The measured values were interpolated or scaled from other doses, and the other elements and quantities are unchecked at this one. No measured shift was compared for Pm. No measured shift was compared for Sm.", "limits": "There is no silicon channel, gate metal or fixed charge, and the layer was put at the interface by hand. The potentials have no explicit long-range electrostatics. PET-MAD's energies favour large dipoles more than r²SCAN's do, so it probably exaggerates differences between layers. The slab's free faces can set its gap. The melt's height is fixed by an assumed volume for each oxide, which the added thickness mostly repeats.", "note": "This is one small glass. Its step scatters from glass to glass by 0.6 to 1.2 V, depending on the layer, so only the mean of many is a prediction. A state's shares are as our DFT code divides it among the atoms, and another division would give other shares.", "caution": "Some of these results are doubtful; see the notes after them.", "zero_of_the_shifts": "The blank only adds HfO₂ to HfO₂, which should shift nothing, yet its vacuum step lies 0.41 ± 0.05 V from that of the stack with no layer, for an unknown cause. So the zero of these shifts is unsure by about that much, and those from the blank were mostly more negative than the measured ones.", "threshold_shift_of_all_cells_V": {"mean": -0.766, "standard_error": 0.071, "cells": 128, "mean_from_the_stack_with_no_layer": -0.356}, "r2SCAN": {"vacuum_step_hafnia_less_silica_eV": 0.148, "slab_gap_eV": 4.024, "highest_filled_state_shares": {"Si": 0.01, "O": 0.96, "Hf": 0.01, "Sm": 0.01, "Pm": 0.01}, "lowest_empty_state_shares": {"Si": 0.22, "O": 0.7, "Hf": 0.0, "Sm": 0.05, "Pm": 0.02}, "threshold_shift_V": -1.601, "largest_force_left_eV_per_angstrom": 0.095, "dopants": {"Pm": {"effective_coordination_number": 5.75, "oxygen_bond_angstrom": 2.373, "share_of_its_oxygens_on_Si": 0.45, "share_of_its_oxygens_on_Hf": 0.52}, "Sm": {"effective_coordination_number": 5.11, "oxygen_bond_angstrom": 2.314, "share_of_its_oxygens_on_Si": 0.57, "share_of_its_oxygens_on_Hf": 0.29}}, "Si_O_Si_bridges": 39, "oxygens_on_one_Si": 18, "O_O_bonds": 0}, "structure_from_the_learned_potentials": {"cell_angstrom": [10.5, 10.5, 31.0], "elements": "Si O O O O Si O Si O O O O O O O O Si O O O O Si Si O Si Si Si Si O O O O O O O O O Si O O O Si Si O O O Si O Si Si Si Si O O Si O O O O O O O Si Si O O Si Si O Si O O O O O O O Hf O O O O O O Hf Hf Hf Hf Hf Hf Hf O O Hf Hf Hf Hf Hf Hf Hf Hf Hf Hf O O O O O Hf O O O Hf O O Hf O O O O O O O O O O O O O Hf O O Hf O O O O O Hf O O O O O O Sm O O Pm Sm Pm Pm O Pm O O O O O O O O O O Sm Pm Sm O O Sm Sm O O Pm", "tags": "000001100110010111111111100010001000000110111110011101001001010011111110221112121112121112222121111112212212211121221112221222122211222211122112111111111111111111111111111111", "positions_angstrom": [[9.438, 1.567, 7.461], [3.667, 6.087, 7.621], [10.252, 8.343, 5.841], [7.912, 2.169, 7.614], [0.241, 3.894, 8.742], [0.784, 6.771, 11.67], [6.789, 1.657, 14.308], [0.986, 3.529, 7.369], [6.335, 0.138, 7.376], [6.62, 5.717, 11.534], [4.503, 10.391, 10.359], [3.45, 8.221, 9.144], [4.907, 9.695, 5.484], [1.562, 2.202, 10.598], [9.073, 8.654, 8.34], [8.602, 5.004, 13.049], [9.749, 5.503, 14.075], [6.333, 0.919, 11.851], [2.67, 3.775, 12.52], [4.238, 2.473, 11.026], [2.365, 7.118, 11.803], [6.325, 7.154, 10.819], [7.173, 1.967, 12.777], [0.599, 5.353, 10.885], [10.015, 4.882, 9.776], [6.342, 1.71, 7.731], [2.511, 9.424, 8.554], [1.383, 8.343, 6.044], [8.696, 9.898, 13.453], [2.467, 2.821, 7.491], [5.47, 8.047, 7.424], [5.261, 2.635, 6.915], [5.298, 7.85, 11.822], [9.355, 0.16, 6.68], [1.267, 4.969, 6.695], [10.402, 2.577, 6.605], [9.43, 6.233, 9.081], [3.481, 10.419, 5.896], [10.253, 1.352, 8.855], [1.714, 10.186, 9.742], [5.43, 6.549, 9.569], [2.72, 5.62, 6.374], [2.194, 8.15, 16.22], [8.708, 4.228, 10.523], [6.047, 1.847, 9.318], [9.662, 4.268, 17.653], [2.75, 2.347, 11.745], [7.583, 8.795, 6.095], [6.082, 9.27, 6.56], [5.255, 1.258, 10.594], [0.532, 3.543, 18.114], [9.176, 7.714, 9.659], [2.229, 6.995, 5.61], [10.358, 0.339, 11.437], [9.071, 9.065, 6.751], [2.196, 9.582, 5.325], [6.734, 3.406, 12.204], [1.453, 8.596, 7.65], [3.56, 4.339, 5.708], [7.714, 7.853, 10.399], [3.37, 10.364, 7.536], [10.365, 7.873, 10.802], [4.518, 7.212, 8.433], [3.714, 2.834, 6.394], [8.788, 1.925, 12.715], [0.187, 6.568, 13.186], [9.723, 0.57, 12.953], [7.756, 4.581, 11.785], [2.7, 0.94, 12.545], [0.667, 0.926, 10.154], [3.642, 8.753, 16.694], [3.457, 1.497, 5.465], [0.238, 9.838, 23.648], [3.743, 2.064, 23.856], [10.295, 6.106, 20.282], [9.108, 0.678, 21.639], [5.342, 8.789, 21.786], [7.241, 0.592, 25.237], [5.497, 3.449, 21.99], [7.237, 9.837, 23.65], [5.085, 1.718, 18.152], [7.531, 6.248, 20.267], [2.024, 0.69, 21.972], [5.489, 6.998, 25.668], [7.125, 4.661, 21.531], [3.741, 0.59, 25.236], [0.544, 10.439, 18.07], [7.468, 10.133, 21.615], [4.01, 10.363, 18.103], [1.99, 8.429, 24.133], [8.99, 3.182, 24.152], [8.988, 4.556, 25.622], [1.991, 1.742, 25.672], [9.063, 7.641, 20.032], [5.49, 8.428, 24.132], [0.268, 10.109, 21.511], [2.153, 2.126, 20.54], [5.395, 2.428, 20.006], [5.723, 7.391, 20.086], [3.815, 5.034, 21.538], [3.507, 9.799, 21.429], [7.239, 5.848, 25.247], [3.739, 5.849, 25.246], [5.58, 6.036, 21.779], [8.989, 6.997, 25.668], [5.488, 9.803, 25.599], [9.106, 8.563, 22.0], [1.988, 4.556, 25.621], [5.491, 3.18, 24.153], [5.278, 9.091, 18.912], [0.742, 3.552, 19.765], [0.718, 0.895, 19.837], [0.239, 5.848, 25.246], [1.837, 4.149, 17.425], [3.738, 4.588, 23.667], [0.24, 0.592, 25.236], [0.018, 9.031, 19.718], [9.346, 10.309, 16.94], [3.667, 3.569, 20.128], [0.239, 4.59, 23.666], [5.489, 4.556, 25.621], [7.24, 4.59, 23.666], [1.945, 8.626, 21.943], [0.24, 2.067, 23.857], [8.992, 9.801, 25.6], [1.988, 6.998, 25.666], [1.025, 8.403, 17.337], [3.74, 7.312, 23.851], [0.239, 7.311, 23.849], [8.99, 8.427, 24.133], [8.982, 3.898, 21.954], [2.799, 9.3, 19.517], [1.992, 3.18, 24.152], [8.991, 1.74, 25.674], [7.239, 7.311, 23.85], [7.242, 2.066, 23.858], [3.535, 2.374, 15.241], [6.291, 0.999, 20.966], [0.351, 4.657, 21.525], [5.493, 1.741, 25.675], [1.991, 9.803, 25.601], [1.91, 3.36, 22.085], [6.041, 6.7, 17.994], [3.735, 9.837, 23.648], [8.738, 7.424, 18.076], [2.527, 0.454, 14.728], [2.578, 6.596, 16.016], [2.009, 5.859, 21.57], [9.668, 8.549, 15.279], [7.763, 5.246, 18.048], [5.065, 6.939, 15.921], [7.234, 9.248, 17.616], [4.179, 9.59, 13.804], [2.34, 4.348, 15.167], [7.187, 3.683, 16.488], [3.776, 0.947, 20.118], [0.008, 4.18, 14.603], [7.46, 8.925, 20.006], [0.26, 0.89, 14.156], [6.966, 8.304, 15.409], [6.853, 3.796, 19.677], [9.142, 6.349, 15.266], [1.567, 8.884, 14.904], [0.199, 2.026, 17.528], [6.257, 9.898, 14.172], [1.864, 7.193, 19.492], [5.504, 2.278, 16.1], [4.388, 5.47, 14.178], [5.635, 0.083, 16.268], [4.09, 5.439, 12.184], [3.465, 9.235, 11.817], [2.265, 0.407, 17.143], [3.97, 6.46, 19.934], [9.156, 2.6, 15.844]]}, "structure_after_r2SCAN": {"cell_angstrom": [10.5, 10.5, 31.0], "elements": "Si O O O O Si O Si O O O O O O O O Si O O O O Si Si O Si Si Si Si O O O O O O O O O Si O O O Si Si O O O Si O Si Si Si Si O O Si O O O O O O O Si Si O O Si Si O Si O O O O O O O Hf O O O O O O Hf Hf Hf Hf Hf Hf Hf O O Hf Hf Hf Hf Hf Hf Hf Hf Hf Hf O O O O O Hf O O O Hf O O Hf O O O O O O O O O O O O O Hf O O Hf O O O O O Hf O O O O O O Sm O O Pm Sm Pm Pm O Pm O O O O O O O O O O Sm Pm Sm O O Sm Sm O O Pm", "tags": "000001100110010111111111100010001000000110111110011101001001010011111110221112121112121112222121111112212212211121221112221222122211222211122112111111111111111111111111111111", "positions_angstrom": [[9.438, 1.567, 7.461], [3.667, 6.087, 7.621], [10.252, 8.343, 5.841], [7.912, 2.169, 7.614], [0.241, 3.894, 8.742], [0.772, 6.697, 11.657], [6.889, 1.609, 14.144], [0.986, 3.529, 7.369], [6.335, 0.138, 7.376], [6.637, 5.773, 11.53], [4.381, 10.458, 10.195], [3.45, 8.221, 9.144], [4.907, 9.695, 5.484], [1.513, 2.199, 10.559], [9.073, 8.654, 8.34], [8.619, 4.915, 12.954], [9.709, 5.482, 14.013], [6.21, 0.926, 11.746], [2.562, 3.72, 12.52], [4.169, 2.546, 10.968], [2.367, 6.96, 11.728], [6.371, 7.22, 10.822], [7.153, 1.95, 12.603], [0.514, 5.276, 10.907], [9.965, 4.858, 9.76], [6.342, 1.71, 7.731], [2.511, 9.424, 8.554], [1.383, 8.343, 6.044], [8.735, 9.845, 13.39], [2.467, 2.821, 7.491], [5.47, 8.047, 7.424], [5.261, 2.635, 6.915], [5.46, 8.062, 11.808], [9.355, 0.16, 6.68], [1.267, 4.969, 6.695], [10.402, 2.577, 6.605], [9.43, 6.233, 9.081], [3.481, 10.419, 5.896], [10.253, 1.352, 8.855], [1.688, 10.173, 9.708], [5.422, 6.601, 9.603], [2.72, 5.62, 6.374], [1.923, 8.152, 16.021], [8.612, 4.207, 10.41], [6.014, 1.904, 9.292], [9.677, 4.422, 17.268], [2.687, 2.328, 11.706], [7.583, 8.795, 6.095], [6.082, 9.27, 6.56], [5.145, 1.295, 10.506], [0.428, 3.59, 17.811], [9.223, 7.715, 9.654], [2.229, 6.995, 5.61], [10.395, 0.23, 11.397], [9.071, 9.065, 6.751], [2.196, 9.582, 5.325], [6.667, 3.414, 12.108], [1.453, 8.596, 7.65], [3.56, 4.339, 5.708], [7.77, 7.869, 10.381], [3.37, 10.364, 7.536], [10.431, 7.845, 10.768], [4.518, 7.212, 8.433], [3.714, 2.834, 6.394], [8.735, 1.838, 12.381], [0.141, 6.555, 13.154], [9.69, 0.545, 12.865], [7.722, 4.576, 11.712], [2.72, 0.885, 12.417], [0.652, 0.899, 10.142], [3.331, 8.902, 16.408], [3.457, 1.497, 5.465], [0.094, 9.998, 23.295], [3.598, 2.224, 23.503], [10.152, 6.294, 19.93], [8.92, 0.826, 21.298], [5.214, 8.947, 21.446], [7.097, 0.751, 24.884], [5.36, 3.619, 21.639], [7.092, 9.997, 23.296], [5.053, 1.79, 17.869], [7.389, 6.423, 19.886], [1.897, 0.868, 21.664], [5.344, 7.158, 25.314], [6.991, 4.824, 21.149], [3.596, 0.75, 24.882], [0.319, 10.555, 17.844], [7.286, 10.261, 21.266], [3.845, 10.524, 17.838], [1.845, 8.589, 23.779], [8.845, 3.342, 23.799], [8.843, 4.716, 25.268], [1.846, 1.901, 25.319], [8.889, 7.816, 19.661], [5.345, 8.588, 23.779], [0.101, 10.309, 21.208], [2.022, 2.287, 20.214], [5.274, 2.596, 19.695], [5.541, 7.512, 19.717], [3.662, 5.185, 21.189], [3.388, 10.006, 21.114], [7.094, 6.008, 24.894], [3.594, 6.008, 24.893], [5.434, 6.182, 21.405], [8.844, 7.157, 25.314], [5.343, 9.962, 25.246], [8.936, 8.704, 21.638], [1.843, 4.716, 25.268], [5.346, 3.34, 23.8], [5.082, 9.243, 18.616], [0.599, 3.696, 19.452], [0.563, 1.057, 19.565], [0.094, 6.007, 24.892], [1.84, 3.922, 17.15], [3.593, 4.748, 23.314], [0.096, 0.751, 24.882], [-0.131, 9.197, 19.452], [9.088, 10.398, 16.713], [3.539, 3.726, 19.778], [0.094, 4.749, 23.313], [5.344, 4.716, 25.268], [7.095, 4.75, 23.313], [1.809, 8.785, 21.589], [0.095, 2.226, 23.504], [8.848, 9.961, 25.247], [1.844, 7.157, 25.312], [0.805, 8.421, 17.176], [3.595, 7.472, 23.497], [0.094, 7.471, 23.496], [8.845, 8.587, 23.779], [8.839, 4.075, 21.593], [2.644, 9.494, 19.254], [1.847, 3.34, 23.799], [8.846, 1.9, 25.321], [7.094, 7.471, 23.496], [7.097, 2.226, 23.505], [3.41, 2.44, 14.975], [6.105, 1.152, 20.704], [0.2, 4.821, 21.173], [5.348, 1.901, 25.321], [1.846, 9.963, 25.248], [1.778, 3.538, 21.735], [5.84, 6.923, 17.633], [3.59, 9.996, 23.294], [8.61, 7.69, 17.657], [2.45, 0.407, 14.665], [2.408, 6.628, 15.818], [1.852, 6.025, 21.293], [9.438, 8.476, 15.337], [7.716, 5.445, 17.515], [4.777, 7.223, 15.659], [6.981, 9.391, 17.322], [4.043, 9.341, 13.748], [2.283, 4.39, 15.019], [7.233, 3.723, 16.097], [3.65, 1.125, 19.799], [0.029, 4.182, 14.49], [7.303, 9.103, 19.615], [0.166, 1.076, 14.033], [6.889, 8.309, 15.242], [6.714, 3.954, 19.31], [8.99, 6.27, 15.182], [1.217, 8.841, 14.72], [-0.07, 2.08, 17.334], [6.208, 9.823, 13.856], [1.687, 7.476, 19.474], [5.444, 2.403, 15.795], [4.355, 5.456, 14.165], [5.39, 0.095, 15.978], [4.125, 5.259, 12.103], [3.348, 9.164, 11.71], [2.05, 0.557, 16.984], [3.768, 6.622, 19.605], [9.13, 2.606, 15.584]]}, "notes_on_the_results": {"known_limit": "Where our DFT code holds a lanthanide's 4f shell in the core, it uses pslibrary's PAW files with an added f projector. That projector was set by agreement with VASP, so a repeat in VASP isn't wholly independent. "}, "run_times": ["melt and quench of 2 cells with the learned potential PET-MAD, 64 runs (174 atoms): 3,325 to 5,804 s each on 4 vCPUs (AMD EPYC, Intel Xeon).", "r²SCAN relaxation in our DFT code, 128 runs (174 atoms): 193 to 1,130 s each on 16 vCPUs (AMD EPYC, Intel Xeon).", "HSE06 single point in our DFT code, 4 runs (174 atoms): 570 to 1,102 s each on 16 vCPUs (AMD EPYC, Intel Xeon)."]}